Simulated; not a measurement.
{"series": "Ions by the loss of Cl from GaClₙ(NMe3), in the gas", "what_changes": "the number of Cl ligands, n", "about": "These values are gathered from the members' own records, and the series may have further members that aren't given here. A pair of members is compared in the methods that have both. The methods disagree on it if two put it in opposite orders, each by more than any stated margin, and it's otherwise too close to tell if one is within that margin. Signs are counted likewise. A percentage is null where the mean size is within the margin. Agreement between methods doesn't show that they're right.", "quantities": [{"quantity": "the threshold at 0 K of dissociative attachment, with the electron on what is lost, in eV", "methods_and_checks": ["A threshold is the least energy that an electron has to bring for the parts at rest, with no barrier or resonance calculated, and a negative one means that the step gives out energy. Single points in PySCF, in a triple-zeta basis with diffuse functions (quadruple zeta for CCSD(T)), on ωB97X-D3(BJ) structures, with a shared spin–orbit shift and, unless the value is vertical, zero-point energy. A member may never have been made. Each ion has the lowest form that any start reached. Other isomers weren't searched for, and may lie lower. Thresholds of attachment aren't checked against measurements."], "members": [{"member": "e⁻ + GaCl(NMe3) → Ga(NMe3) + Cl⁻", "ωB97M-V": 1.29, "PBE0-D3(BJ)": 1.25, "r²SCAN-D4": 1.26, "B2GP-PLYP-D3(BJ)": 1.3, "CCSD(T)": 1.28}, {"member": "e⁻ + GaCl2(NMe3) → GaCl(NMe3) + Cl⁻", "ωB97M-V": -0.97, "PBE0-D3(BJ)": -0.81, "r²SCAN-D4": -0.7, "B2GP-PLYP-D3(BJ)": -0.84, "CCSD(T)": -0.85}, {"member": "e⁻ + GaCl3(NMe3) → GaCl2(NMe3) + Cl⁻", "ωB97M-V": 0.98, "PBE0-D3(BJ)": 0.96, "r²SCAN-D4": 0.9, "B2GP-PLYP-D3(BJ)": 1.06}], "agreement": {"margin": 0.05, "all methods": {"on_each_member's_sign": {"agree": 3, "disagree": 0}, "on_each_pair's_order": {"agree": 3, "disagree": 0}}, "PBE0-D3(BJ) against ωB97M-V": {"on_each_member's_sign": {"agree": 3, "disagree": 0}, "on_each_pair's_order": {"agree": 3, "disagree": 0}, "mean_difference": 0.0333, "mean_absolute_difference_as_percent_of_the_mean_size": 6.8, "mean_absolute_difference_in_changes_between_members_as_percent_of_their_mean_size": 8.8}, "r²SCAN-D4 against ωB97M-V": {"on_each_member's_sign": {"agree": 3, "disagree": 0}, "on_each_pair's_order": {"agree": 3, "disagree": 0}, "mean_difference": 0.0533, "mean_absolute_difference_as_percent_of_the_mean_size": 11.7, "mean_absolute_difference_in_changes_between_members_as_percent_of_their_mean_size": 15.5}, "B2GP-PLYP-D3(BJ) against ωB97M-V": {"on_each_member's_sign": {"agree": 3, "disagree": 0}, "on_each_pair's_order": {"agree": 3, "disagree": 0}, "mean_difference": 0.0733, "mean_absolute_difference_as_percent_of_the_mean_size": 6.8, "mean_absolute_difference_in_changes_between_members_as_percent_of_their_mean_size": 5.3}, "CCSD(T) against ωB97M-V": {"on_each_member's_sign": {"agree": 2, "disagree": 0}, "on_each_pair's_order": {"agree": 1, "disagree": 0}, "mean_difference": 0.055, "mean_absolute_difference_as_percent_of_the_mean_size": 5.8, "mean_absolute_difference_in_changes_between_members_as_percent_of_their_mean_size": 5.8}}}, {"quantity": "the threshold at 0 K of dissociative ionisation, in eV", "methods_and_checks": ["A threshold is the least energy that an electron has to bring for the parts at rest, with no barrier or resonance calculated, and a negative one means that the step gives out energy. Single points in PySCF, in a triple-zeta basis with diffuse functions (quadruple zeta for CCSD(T)), on ωB97X-D3(BJ) structures, with a shared spin–orbit shift and, unless the value is vertical, zero-point energy. A member may never have been made. Each ion has the lowest form that any start reached. Other isomers weren't searched for, and may lie lower. The check that follows covers only the members that are marked as within it. On 16 measured thresholds of dissociative ionisation (of halomethanes, three hydrides and three carbonyls), ωB97M-V is off by a mean of 0.25 eV (2.1%), which passes the limit of 3% that was set beforehand, as do its trends."], "members": [{"member": "e⁻ + GaCl(NMe3) → Ga(NMe3)⁺ + Cl + 2 e⁻", "ωB97M-V": 9.54, "PBE0-D3(BJ)": 9.53, "r²SCAN-D4": 9.67, "B2GP-PLYP-D3(BJ)": 9.46, "CCSD(T)": 9.5}, {"member": "e⁻ + GaCl2(NMe3) → GaCl(NMe3)⁺ + Cl + 2 e⁻", "ωB97M-V": 10.34, "PBE0-D3(BJ)": 10.29, "r²SCAN-D4": 10.39, "B2GP-PLYP-D3(BJ)": 10.26, "CCSD(T)": 10.35}, {"member": "e⁻ + GaCl3(NMe3) → GaCl2(NMe3)⁺ + Cl + 2 e⁻", "ωB97M-V": 10.87, "PBE0-D3(BJ)": 10.81, "r²SCAN-D4": 10.88, "B2GP-PLYP-D3(BJ)": 10.82}], "agreement": {"margin": 0.05, "all methods": {"on_each_member's_sign": {"agree": 3, "disagree": 0}, "on_each_pair's_order": {"agree": 3, "disagree": 0}}, "PBE0-D3(BJ) against ωB97M-V": {"on_each_member's_sign": {"agree": 3, "disagree": 0}, "on_each_pair's_order": {"agree": 3, "disagree": 0}, "mean_difference": -0.04, "mean_absolute_difference_as_percent_of_the_mean_size": 0.4, "mean_absolute_difference_in_changes_between_members_as_percent_of_their_mean_size": 3.8}, "r²SCAN-D4 against ωB97M-V": {"on_each_member's_sign": {"agree": 3, "disagree": 0}, "on_each_pair's_order": {"agree": 3, "disagree": 0}, "mean_difference": 0.0633, "mean_absolute_difference_as_percent_of_the_mean_size": 0.6, "mean_absolute_difference_in_changes_between_members_as_percent_of_their_mean_size": 9.0}, "B2GP-PLYP-D3(BJ) against ωB97M-V": {"on_each_member's_sign": {"agree": 3, "disagree": 0}, "on_each_pair's_order": {"agree": 3, "disagree": 0}, "mean_difference": -0.07, "mean_absolute_difference_as_percent_of_the_mean_size": 0.7, "mean_absolute_difference_in_changes_between_members_as_percent_of_their_mean_size": 2.3}, "CCSD(T) against ωB97M-V": {"on_each_member's_sign": {"agree": 2, "disagree": 0}, "on_each_pair's_order": {"agree": 1, "disagree": 0}, "mean_difference": -0.015, "mean_absolute_difference_as_percent_of_the_mean_size": 0.3, "mean_absolute_difference_in_changes_between_members_as_percent_of_their_mean_size": 6.2}}}, {"quantity": "the threshold at 0 K of dissociative attachment, with the electron on what remains, in eV", "methods_and_checks": ["A threshold is the least energy that an electron has to bring for the parts at rest, with no barrier or resonance calculated, and a negative one means that the step gives out energy. Single points in PySCF, in a triple-zeta basis with diffuse functions (quadruple zeta for CCSD(T)), on ωB97X-D3(BJ) structures, with a shared spin–orbit shift and, unless the value is vertical, zero-point energy. A member may never have been made. Each ion has the lowest form that any start reached. Other isomers weren't searched for, and may lie lower. Thresholds of attachment aren't checked against measurements."], "members": [{"member": "e⁻ + GaCl2(NMe3) → GaCl(NMe3)⁻ + Cl", "ωB97M-V": 2.75, "PBE0-D3(BJ)": 2.7, "r²SCAN-D4": 2.82, "B2GP-PLYP-D3(BJ)": 2.79, "CCSD(T)": 2.79}, {"member": "e⁻ + GaCl3(NMe3) → GaCl2(NMe3)⁻ + Cl", "ωB97M-V": 2.26, "PBE0-D3(BJ)": 2.32, "r²SCAN-D4": 2.37, "B2GP-PLYP-D3(BJ)": 2.4}], "agreement": {"margin": 0.05, "all methods": {"on_each_member's_sign": {"agree": 2, "disagree": 0}, "on_each_pair's_order": {"agree": 1, "disagree": 0}}, "PBE0-D3(BJ) against ωB97M-V": {"on_each_member's_sign": {"agree": 2, "disagree": 0}, "on_each_pair's_order": {"agree": 1, "disagree": 0}, "mean_difference": 0.005, "mean_absolute_difference_as_percent_of_the_mean_size": 2.2, "mean_absolute_difference_in_changes_between_members_as_percent_of_their_mean_size": 22.4}, "r²SCAN-D4 against ωB97M-V": {"on_each_member's_sign": {"agree": 2, "disagree": 0}, "on_each_pair's_order": {"agree": 1, "disagree": 0}, "mean_difference": 0.09, "mean_absolute_difference_as_percent_of_the_mean_size": 3.6, "mean_absolute_difference_in_changes_between_members_as_percent_of_their_mean_size": 8.2}, "B2GP-PLYP-D3(BJ) against ωB97M-V": {"on_each_member's_sign": {"agree": 2, "disagree": 0}, "on_each_pair's_order": {"agree": 1, "disagree": 0}, "mean_difference": 0.09, "mean_absolute_difference_as_percent_of_the_mean_size": 3.6, "mean_absolute_difference_in_changes_between_members_as_percent_of_their_mean_size": 20.4}}}]}